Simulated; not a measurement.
{"formula": "AgBO2", "space_group": "C2/c", "property": "Seebeck coefficient against doping and temperature", "of": {"carriers": "holes"}, "method": {"name": "Boltzmann equation at a constant relaxation time, on HSE06's bands with spin–orbit coupling, as our own script fitted them to its levels and r²SCAN's", "program": "The DFT code and BoltzTraP2 26.3.1", "known_error": "In our only tests with gaps over 1 eV in r²SCAN, on three oxides and TiCoSb, whose gaps reach 2.2 eV, it fell short of all 14 measured coefficients, typically by a third."}, "notes": ["BoltzTraP2 interpolated the bands from 337 k-points that symmetry leaves distinct, and misses further points near the edges by about 1 meV.", "Each mass is that of one parabolic band with as many holes and the same conductivity or Seebeck coefficient.", "The values without an axis are for grains of all orientations side by side. In so low a symmetry the axes are the conductivity's principal ones, which are found anew at each doping and temperature.", "While one sign of carrier conducts, the coefficient depends on how the relaxation time changes with energy, and not on its length. The second set of values has scattering in proportion to the density of states, which in doped crystals missed measurements by more, nearly always falling short, and sometimes had the wrong sign.", "Doping only moves the Fermi level in the static crystal's bands, which is crude at 10²¹ per cm³. Phonon drag and polarons are left out, and whether the crystal can be so doped or so heated isn't calculated.", "The remaining notes are on the crystal's structure and ground state.", "r²SCAN+rVV10 puts Cu's and Ag's filled d levels too high, so such a compound's gap is typically 0.8 to 1.5 eV too narrow, and can close."], "caution": "Some of these results are doubtful; see the notes after them.", "structure": {"cell": {"a": 6.25, "b": 8.13, "c": 4.022, "beta": 110.76}, "sites": [["Ag", "4e", 0, 0.1245, 0.25], ["B", "4e", 0, 0.5022, 0.25], ["O", "8f", 0.1294, 0.4054, 0.5698]], "relaxed_in": "r²SCAN+rVV10", "starting_structure": "a calculated one from the Alexandria database"}, "values": {"net_doping_per_cm3": [1e+18, 1e+19, 1e+20, 1e+21], "seebeck_coefficient_microvolt_per_K": {"300 K": [644, 446, 253, 96], "600 K": [743, 545, 349, 168], "900 K": [797, 599, 401, 211]}, "seebeck_coefficient_with_scattering_by_density_of_states_microvolt_per_K": {"300 K": [583, 386, 196, 50], "600 K": [678, 479, 284, 108], "900 K": [737, 539, 342, 158]}, "seebeck_coefficient_by_axis_microvolt_per_K": {"best conducting": {"300 K": [636, 438, 245, 100], "600 K": [738, 540, 345, 173], "900 K": [805, 607, 410, 224]}, "second": {"300 K": [650, 453, 260, 90], "600 K": [745, 546, 350, 165], "900 K": [791, 592, 394, 201]}, "third": {"300 K": [649, 451, 258, 98], "600 K": [748, 550, 353, 165], "900 K": [794, 596, 398, 205]}}, "conductivity_over_relaxation_time_1e18_per_ohm_m_s": {"300 K": [0.013, 0.13, 1.3, 12], "600 K": [0.011, 0.11, 1.1, 10], "900 K": [0.0098, 0.098, 0.97, 9.1]}, "conductivity_over_relaxation_time_by_axis_1e18_per_ohm_m_s": {"best conducting": {"300 K": [0.017, 0.17, 1.6, 13], "600 K": [0.013, 0.13, 1.3, 12], "900 K": [0.011, 0.11, 1.1, 11]}, "second": {"300 K": [0.015, 0.15, 1.4, 13], "600 K": [0.013, 0.13, 1.3, 12], "900 K": [0.011, 0.11, 1.1, 10]}, "third": {"300 K": [0.0091, 0.091, 0.9, 8.0], "600 K": [0.0081, 0.081, 0.8, 7.2], "900 K": [0.007, 0.07, 0.69, 6.4]}}, "fermi_level_below_the_valence_band_top_eV": {"300 K": [-0.13, -0.07, 0.0, 0.1], "600 K": [-0.32, -0.2, -0.08, 0.07], "900 K": [-0.54, -0.36, -0.18, 0.02]}, "conductivity_mass_in_electron_masses": {"300 K": [2.1, 2.1, 2.1, 2.4], "600 K": [2.5, 2.5, 2.5, 2.8], "900 K": [2.9, 2.9, 2.9, 3.1]}, "seebeck_mass_in_electron_masses": {"300 K": [3.2, 3.2, 3.2, 3.4], "600 K": [3.5, 3.5, 3.5, 3.6], "900 K": [3.5, 3.5, 3.5, 3.5]}, "highest_power_factor_over_relaxation_time_1e10_W_per_m_K2_s": {"300 K": 11, "600 K": 29, "900 K": 41}, "doping_at_that_power_factor_per_cm3": {"300 K": 5e+20, "600 K": 1e+21, "900 K": 1e+21}, "seebeck_coefficient_at_that_power_factor_microvolt_per_K": {"300 K": 138, "600 K": 168, "900 K": 211}, "gap_of_these_bands_eV": 3.17}, "ground_state": {"method": "r²SCAN+rVV10", "program": "dft", "energy_above_hull_meV_per_atom": 87, "magnetic_order": "none"}, "notes_on_the_results": {"notes": ["The bands are r²SCAN's, corrected by a fit to HSE06's own levels at 60 k-points. Near the edges the fit misses a point that is left out of it by about 1 meV, on average.", "The bands have a gap of 3.17 eV, against a gap of 2.00 eV in r²SCAN with spin–orbit coupling.", "Within 0.3 eV of their top, the valence bands have maxima at a point near k = (0.14, 0, 0.14) (2 valleys). Here k is in the reciprocal axes of the conventional cell. Valleys with a barrier of under 15 meV between them count as one.", "The highest power factor is sought among the dopings of 10¹⁷ to 10²¹ per cm³ that give the coefficient the carriers' own sign, and leave the Fermi level within 0.5 eV of the gap. At 600 and 900 K it is still rising at one of those limits.", "The remaining notes are on the crystal's structure and ground state.", "Another structure of this formula, one from the Materials Project in space group Pbcn, lies 85 meV per atom below the crystal."]}, "run_times": {"this_property": ["r²SCAN single point, 2 runs (8 atoms): 8 s (96 k-points) and 12 s (441 k-points) on 4 vCPUs (AMD EPYC).", "r²SCAN single point with band energies, 3 runs (8 atoms, 96 k-points): from 7 s (bands at 10 k-points) to 14 s (bands at 173 k-points) on 4 vCPUs (AMD EPYC), summing to 29 s.", "r²SCAN+SOC single point with band energies, 4 runs (8 atoms, 96 k-points): from 7 s (bands at 47 k-points) to 13 s (bands at 183 k-points) on 16 vCPUs (Intel Xeon), summing to 40 s.", "r²SCAN+SOC single point with band energies (8 atoms, 96 k-points, bands at 11 k-points): 20 s on 4 vCPUs (Intel Xeon).", "Gaussian-process model of a hybrid's correction to the bands, 3 runs: 1 to 2 s each on 4 vCPUs (AMD EPYC), summing to 4 s.", "HSE06+SOC single point with band energies, 2 runs (8 atoms, 75 k-points, light settings): 37 s (bands at 20 k-points) and 68 s (bands at 16 k-points) on 16 vCPUs.", "BoltzTraP2, band interpolation and Boltzmann transport (8 atoms, 3 bands, 337 irreducible k-points): 8 s on 4 vCPUs (AMD EPYC).", "BoltzTraP2, band interpolation and search for valleys (8 atoms, 3 bands, 337 irreducible k-points): 5 s on 4 vCPUs (AMD EPYC).", "Together these used 44 vCPU-minutes."]}}